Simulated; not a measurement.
{"formula": "La3Al2O7", "space_group": "I4/mmm", "property": "optical response and colour of a metal", "method": {"name": "r²SCAN", "program": "dft", "known_error": "In our tests on 21 metals, its reflectance near 633 nm missed the measured one by 4 percentage points in the median, but by 19 to 28 in copper, TiN and AuAl₂, and in an earlier test by 38 in VN."}, "notes": ["The spectrum is that of independent particles, without local fields or spin–orbit coupling. The free electrons' damping isn't calculated, but taken as 0.1 eV. The transitions between bands are smeared by 0.1 eV, and their lifetimes, which would smooth peaks and dips, are left out.", "A reflectance is a flat surface's at normal incidence, and the colour is that of its mirror reflection in daylight. They and ε are means over polarisations. The film is free-standing and has that mean ε, and the sunlight is AM1.5G. The sphere is far smaller than the wavelength, and a value for a range is a mean over photon energy. The dip is the lowest clear local minimum from 390 to 750 nm, and its place is only rough.", "r²SCAN misplaces the f levels of La, so the transitions from or to them are unreliable.", "The lowest plasmon is taken as the first energy at which ε₁ rises through zero with an ε₂ under 2, or under 5 if that zero is sharp. The strongest peak of energy loss can lie far higher."], "values": {"unscreened_plasma_energy_of_free_electrons_eV": 1.88, "least_unscreened_plasma_energy_over_polarisations_eV": 0.5, "polarisation_of_plasmon_and_onset": "across c", "lowest_plasmon_eV": 0.78, "interband_onset_eV": 0.81, "width_of_clear_window_above_plasmon_eV": 0.03, "reflectance_percent": {"450 nm": 14, "550 nm": 10, "633 nm": 12, "650 nm": 13}, "permittivity_at_633_nm": {"ε1": 2.4, "ε2": 2.3}, "dip_in_reflectance": {"wavelength_nm": 560, "reflectance_percent": 9}, "interband_ε2": {"0.5 eV": 0.0, "0.75 eV": 0.42, "1 eV": 2.0, "1.25 eV": 3.6, "1.5 eV": 4.2, "2 eV": 2.1, "3 eV": 1.6, "5 eV": 0.76}, "colour_CIELAB": {"L*": 38, "a*": 6, "b*": -8, "C*": 10}, "sunlight_absorbed_by_an_opaque_piece_percent": 81, "daylight_through_a_10_nm_film_percent": 85, "width_of_hyperbolic_range_eV": 0.42, "absorption_of_a_small_sphere_in_water_um2_per_um3": {"400 to 700 nm": 8.5, "700 to 1350 nm": 8.6}, "mean_interband_ε2_from_800_to_2500_nm": 2.1}, "structure": {"cell": {"a": 3.778, "c": 20.148}, "sites": [["La", "2a", 0, 0, 0], ["La", "4e", 0, 0, 0.1865], ["Al", "4e", 0, 0, 0.4053], ["O", "2b", 0, 0, 0.5], ["O", "4e", 0, 0, 0.3077], ["O", "8g", 0, 0.5, 0.0941]], "relaxed_in": "r²SCAN", "starting_structure": "a calculated one from the Alexandria database"}, "ground_state": {"method": "r²SCAN", "program": "dft", "energy_above_hull_meV_per_atom": 63, "magnetic_order": "none"}, "notes_on_the_results": {"notes": ["The free electrons' plasma energy is 1.88 eV (2.3 across c and 0.5 along c). The plasmon is given for light polarised across c, where the crystal conducts best. With the transitions between bands, the lowest plasmon lies at 0.78 eV, where that polarisation's ε₁ rises through zero and ε₂, with the free electrons' part, is 1.8. By axis, the lowest plasmons are: 0.78 eV across c and none under 8 eV (a zero at 0.17 eV is too damped) along c.", "Up to 8 eV, the mean ε₂ of the transitions between bands has local peaks of 4.8 at 1.6 eV and 1.8 at 2.9 eV. For light polarised across c, the ε₂ of the transitions between bands first reaches 1 at 0.81 eV. It stays under 1 from the plasmon up to 0.81 eV, which is a clear window of 0.03 eV, less than the transitions are smeared by.", "At 633 nm, depending on the polarisation, it reflects 9% across c and 18% along c, a contrast of 8 points by the unrounded values.", "Between 0.5 and 5 eV, a small sphere of it in water absorbs with its most prominent peak at 0.67 eV, where its cross-section for each volume is 27 μm² per μm³ and ε is −3.5 + 1.8i for the polarisation that absorbs most. The sphere's plasmon needs ε₁ near −3.5 and a small ε₂.", "From 0.3 eV, the lowest energy that is looked at, to 0.72 eV the crystal is hyperbolic: ε₁ is negative for one polarisation and positive for another, and in both larger in size than ε₂. The loss matters least at 0.48 eV, where ε is −14 + 4.5i across c and 5.7 + 0.22i along c. Its upper end is set by the negative ε₁, and just beyond it ε is −1.4 + 1.7i across c."]}, "run_times": {"this_property": ["r²SCAN single point with independent-particle optics (12 atoms, 512 k-points, 83 empty bands): 49 min on 4 vCPUs (AMD EPYC)."]}}